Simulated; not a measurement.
{"formula": "Rb2Nd(NO3)5·4H2O", "space_group": "Cc", "property": "a calculation that gave no result", "of": {"calculation": "Bader's analysis"}, "method": {"name": "Bader's analysis, for the crystal as relaxed in r²SCAN", "program": "our DFT code"}, "notes": ["The remaining notes are on the crystal's structure and ground state.", "Nd is calculated as trivalent, with its 4f electrons held in the core, so their moment and levels are left out. Its PAW file is pslibrary's, regenerated with an added f projector that was set by agreement with VASP.", "The gap in r²SCAN is usually too narrow, but the 4f levels that are left out, above all Pr's and Tb's, can really lie inside a wide gap, and make the real one narrower still."], "structure": {"cell": {"a": 10.958, "b": 8.892, "c": 17.946, "beta": 102.29}, "sites": [["Rb", "4a", -0.0011, 0.1019, -0.008], ["Rb", "4a", 0.0822, 0.3945, 0.5425], ["Nd", "4a", 0.2802, 0.0609, 0.2259], ["N", "4a", 0.2674, 0.0488, 0.8856], ["N", "4a", 0.2693, 0.3384, 0.3216], ["N", "4a", 0.2734, 0.287, 0.7218], ["N", "4a", 0.3006, 0.0965, 0.577], ["N", "4a", 0.3045, 0.3149, 0.1134], ["H", "4a", -0.0024, 0.0331, 0.6812], ["H", "4a", 0.0622, 0.4015, 0.8805], ["H", "4a", 0.0701, 0.1444, 0.3885], ["H", "4a", 0.065, 0.3589, 0.753], ["H", "4a", 0.0666, 0.4682, 0.2637], ["H", "4a", 0.1788, 0.3636, 0.9419], ["H", "4a", 0.4613, 0.2429, 0.8884], ["H", "4a", 0.4929, 0.3629, 0.6992], ["O", "4a", 0.0166, 0.1861, 0.4199], ["O", "4a", 0.0165, 0.4421, 0.767], ["O", "4a", 0.0451, 0.06, 0.1833], ["O", "4a", 0.0896, 0.3753, 0.934], ["O", "4a", 0.1783, 0.3058, 0.267], ["O", "4a", 0.1807, 0.0289, 0.3456], ["O", "4a", 0.1857, 0.2121, 0.7399], ["O", "4a", 0.1977, 0.0946, 0.5988], ["O", "4a", 0.2049, 0.2419, 0.1095], ["O", "4a", 0.2598, 0.1012, 0.9476], ["O", "4a", 0.26, 0.4198, 0.7034], ["O", "4a", 0.265, 0.4457, 0.3636], ["O", "4a", 0.3186, 0.1852, 0.5281], ["O", "4a", 0.3171, 0.406, 0.064], ["O", "4a", 0.3624, 0.0705, 0.8574], ["O", "4a", 0.3637, 0.2537, 0.3304], ["O", "4a", 0.3743, 0.2177, 0.7218], ["O", "4a", 0.3831, 0.0053, 0.6093], ["O", "4a", 0.392, 0.2902, 0.1708]], "relaxed_in": "r²SCAN", "starting_structure": "a calculated one from the Materials Project"}, "ground_state": {"method": "r²SCAN", "program": "our DFT code", "energy_above_hull_meV_per_atom": 4, "magnetic_order_without_4f_moments": "none"}, "notes_on_the_results": {"notes": ["Our DFT code has no result, since this run didn't finish."]}, "run_times": {"this_calculation": ["Our DFT code, r²SCAN single point with Bader charges, stopped by an error, 3 runs (70 atoms, 64 k-points): 6.3 to 10 min each on 16 vCPUs (AMD EPYC), summing to 23 min."]}}